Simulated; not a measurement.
{"formula": "CuNiTe", "space_group": "F-43m", "property": "relaxed structure and formation energy", "method": {"name": "r²SCAN", "program": "dft", "known_error": "On compounds other than oxides and halides in our tests, it missed measured formation enthalpies by 0.06 eV per atom and volumes by 1.6% on average. Its competing phases and elements may have used any of our builds. Put on one zero, their energies agreed within 0.13 meV per atom in nine of ten, but about one magnetic run in fifty ended in another state."}, "notes": ["A learned potential took the relaxation's first steps, and DFT finished it. No distortion of lower symmetry was looked for, except any that an order of spins or orbitals brings, so the crystal may be unstable against one.", "The values with spin–orbit coupling rest on a further run, with no atom moved. All the others leave it out.", "The hull is built from a list of measured and predicted phases of these elements, in the same method. Most of those were relaxed by a learned potential and then loosely by DFT, which in a few left the potential's cell as it was.", "In our tests the cohesive energies of 22 transition metals missed by 0.4 eV per atom on average, and a compound carries its elements' errors in proportion.", "The states at the Fermi level are averaged over about 0.1 eV.", "The formation energy is relative to fcc Cu, ferromagnetic fcc Ni and trigonal Te.", "Our list of phases has no other structure of this formula, so none was compared."], "values": {"formation_energy_eV_per_atom": -0.068, "energy_above_hull_meV_per_atom": 63, "cohesive_energy_eV_per_atom": 3.67, "band_gap_eV": 0.0, "states_at_fermi_level_per_eV_per_atom": 0.51, "unenhanced_sommerfeld_coefficient_mJ_per_K2_per_mol_of_atoms": 1.19, "density_g_per_cm3": 8.39, "volume_Å3_per_atom": 16.48, "magnetic_order": "none", "formation_energy_with_spin_orbit_eV_per_atom": -0.059, "band_gap_with_spin_orbit_eV": 0.0, "states_at_fermi_level_with_spin_orbit_per_eV_per_atom": 0.51, "dimensions_of_bonding": 3, "is_polar": false, "nearest_neighbours_Å": {"Cu–Ni": 2.52, "Ni–Te": 2.52}, "neighbours": {"Cu": "4 Ni at 2.52 Å and 6 Te at 2.91 Å", "Ni": "4 Te at 2.52 Å and 4 Cu at 2.52 Å [NiTe₄ tetrahedron]", "Te": "4 Ni at 2.52 Å and 6 Cu at 2.91 Å"}, "lowest_mixture_of_other_formulas": [{"formula": "Ni3Te4", "space_group": "Fd-3m", "share_of_atoms": 0.389, "formation_energy_eV_per_atom": -0.221, "structure_is_by_analogy": true}, {"formula": "Cu", "share_of_atoms": 0.333}, {"formula": "Ni3Te2", "space_group": "R32", "share_of_atoms": 0.278, "formation_energy_eV_per_atom": -0.162, "structure_is_by_analogy": true}], "energy_above_that_mixture_meV_per_atom": 63}, "structure": {"cell": {"a": 5.826}, "sites": [["Cu", "4a", 0, 0, 0], ["Ni", "4c", 0.25, 0.25, 0.25], ["Te", "4b", 0.5, 0.5, 0.5]], "relaxed_in": "r²SCAN", "before_relaxation": {"source": "a calculated one from the Open Quantum Materials Database", "space_group": "F-43m", "cell": {"a": 5.87}, "sites": [["Cu", "4a", 0, 0, 0], ["Ni", "4c", 0.25, 0.25, 0.25], ["Te", "4b", 0.5, 0.5, 0.5]]}}, "notes_on_the_results": {"notes": ["Through its 6 Te, Cu shares faces with 4 Ni, edges with 12 Cu, and corners with 6 Cu (Cu–Te–Cu 180°) and 12 Ni. Through its 4 Te, Ni shares faces with 4 Cu, and corners with 12 Cu and 12 Ni (Ni–Te–Ni 109°).", "The Ni₃Te₂ in the mixture lies 14 meV per atom below a measured form, which is in space group P2_1/m (COD 1533591).", "No lower state came from starting with parallel or opposed spins."]}, "run_times": {"relaxation_and_ground_state": ["The learned potential PET-OMat, first guess at the structure, which DFT may not use (3 atoms): 10 s on 4 vCPUs (AMD EPYC).", "r²SCAN single point, 8 runs: from 5 s (3 atoms, 9×9×9 k-mesh, spin-polarised, light settings) to 20 s (6 atoms, 432 k-points, spin-polarised, light settings) on 4 vCPUs (AMD EPYC), summing to 74 s.", "r²SCAN relaxation, 2 runs (3 atoms, 4 steps): 7 s (9×9×9 k-mesh) and 14 s (16×16×16 k-mesh) on 4 vCPUs (AMD EPYC).", "r²SCAN single point with band energies (3 atoms, 1,024 k-points, bands at 145 k-points): 9 s on 4 vCPUs (AMD EPYC).", "r²SCAN single point with density of states (3 atoms, 14×14×14 k-mesh): 11 s on 4 vCPUs (AMD EPYC).", "r²SCAN+SOC single point with density of states (3 atoms, 14×14×14 k-mesh): 22 s on 4 vCPUs (AMD EPYC).", "Together these used 9.8 vCPU-minutes."]}}